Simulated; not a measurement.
{"series": "the reactions of one O vacancy (at O76, a vacancy of O) in a stack of amorphous Al₂O₃ on amorphous In₃GaZn₂O₈, by the reagent", "what_changes": "the reagent", "about": "These values are gathered from the members' own records, and the series may have further members that aren't given here. A pair of members is compared in the methods that have both. The methods disagree on it if two put it in opposite orders, each by more than any stated margin, and it's otherwise too close to tell if one is within that margin. Signs are counted likewise. A percentage is null where the mean size is within the margin. Agreement between methods doesn't show that they're right.", "quantities": [{"quantity": "the barrier from the start, in eV", "methods_and_checks": [{"for": ["H that leaves", "a proton that strips its H"], "about": "Plane-wave PAW DFT, with waves that fade out about a cutoff of 510 eV and end at 561, the one k-point (¼, ¼, ¼) and 0.01 eV of Gaussian smearing. A learned potential proposed each route, and r²SCAN and HSE06 each relaxed its ends and its elastic band, unless a member's note says otherwise. The other hybrids are single points on HSE06's path, and the other functionals on r²SCAN's. Each member has its own lowest route, so the partner atoms can differ, as well as what the series changes. A route has a start and an end. Each is this route's own local minimum, with the reactants or the products side by side, and their lowest form can lie well under it. Against 10 measured activation energies of H₂'s reaction with dangling bonds and of the H's loss, with zero-point terms, HSE06 was 0.35 eV off on average (16% of their size). That missed our marks, but beat predicting no change between like cases. The others' mean misses were: HISS 0.36 eV (17%), r²SCAN 0.39 eV (18%). At the Si and Ge of a channel, its barriers counted from H₂ in the gas were on average 0.33 eV too low (21%), and its energies to free an H atom 0.48 eV too high (18%). Some of the measured barriers count from H₂ dissolved in the oxide, which could move that first error by 0.1 eV (6%) either way. Those are all in Si, SiGe, SiC or SiO₂, and no other material's, passivant's or step's energy was checked."}, {"for": ["H₂"], "about": "Plane-wave PAW DFT, with waves that fade out about a cutoff of 510 eV and end at 561, the one k-point (¼, ¼, ¼) and 0.01 eV of Gaussian smearing. A learned potential proposed each route, and r²SCAN and HSE06 each relaxed its ends and its elastic band, unless a member's note says otherwise. The other hybrids are single points on HSE06's path, and the other functionals on r²SCAN's. Each member has its own lowest route, so the partner atoms can differ, as well as what the series changes. A route has a start and an end. Each is this route's own local minimum, with the reactants or the products side by side, and their lowest form can lie well under it. A site alone was relaxed once from the clean stack's structure, with no search for lower forms. Against 10 measured activation energies of H₂'s reaction with dangling bonds and of the H's loss, with zero-point terms, HSE06 was 0.35 eV off on average (16% of their size). That missed our marks, but beat predicting no change between like cases. The others' mean misses were: HISS 0.36 eV (17%), r²SCAN 0.39 eV (18%). At the Si and Ge of a channel, its barriers counted from H₂ in the gas were on average 0.33 eV too low (21%), and its energies to free an H atom 0.48 eV too high (18%). Some of the measured barriers count from H₂ dissolved in the oxide, which could move that first error by 0.1 eV (6%) either way. Those are all in Si, SiGe, SiC or SiO₂, and no other material's, passivant's or step's energy was checked."}], "members": [{"member": "H that leaves", "note": "The step is H in the O vacancy → the vacancy + H on a nearby anion, in a cell of charge +1. In HSE06 and r²SCAN an atom over 5 Å away moves by over 0.4 Å between the ends, so the energies may include a change in the stack itself. In r²SCAN the program warned that an end may lie above its minimum, which would make the barrier from it too low. The two paths differ in whether Al170–O222 changes, so some of the functionals' spread may come from that.", "HSE06": 0.97, "HISS": 1.26, "r²SCAN": 0.91}, {"member": "H₂", "note": "The step is the O vacancy + H₂ → 2 H on its cations.", "HSE06": 1.52, "HISS": 1.68, "r²SCAN": 1.37, "r²SCAN+rVV10": 1.36, "RPBE": 1.35}, {"member": "a proton that strips its H", "note": "The step is H in the O vacancy + H on a nearby anion → the vacancy + H₂, in a cell of charge +2. The two paths differ in whether Al165–O222 changes, so some of the functionals' spread may come from that.", "HSE06": 1.12, "HISS": 1.28, "r²SCAN": 0.98}], "agreement": {"margin": 0.05, "all methods": {"on_each_member's_sign": {"agree": 3, "disagree": 0}, "on_each_pair's_order": {"agree": 2, "disagree": 0, "too_close_to_tell": 1}}, "HISS against HSE06": {"on_each_member's_sign": {"agree": 3, "disagree": 0}, "on_each_pair's_order": {"agree": 2, "disagree": 0, "too_close_to_tell": 1}, "mean_difference": 0.203, "mean_absolute_difference_as_percent_of_the_mean_size": 16.9, "mean_absolute_difference_in_changes_between_members_as_percent_of_their_mean_size": 23.6}, "r²SCAN against HSE06": {"on_each_member's_sign": {"agree": 3, "disagree": 0}, "on_each_pair's_order": {"agree": 3, "disagree": 0}, "mean_difference": -0.117, "mean_absolute_difference_as_percent_of_the_mean_size": 9.7, "mean_absolute_difference_in_changes_between_members_as_percent_of_their_mean_size": 16.4}}}, {"quantity": "the reverse barrier, in eV", "methods_and_checks": [{"for": ["H that leaves", "a proton that strips its H"], "about": "Plane-wave PAW DFT, with waves that fade out about a cutoff of 510 eV and end at 561, the one k-point (¼, ¼, ¼) and 0.01 eV of Gaussian smearing. A learned potential proposed each route, and r²SCAN and HSE06 each relaxed its ends and its elastic band, unless a member's note says otherwise. The other hybrids are single points on HSE06's path, and the other functionals on r²SCAN's. Each member has its own lowest route, so the partner atoms can differ, as well as what the series changes. A route has a start and an end. Each is this route's own local minimum, with the reactants or the products side by side, and their lowest form can lie well under it. Against 10 measured activation energies of H₂'s reaction with dangling bonds and of the H's loss, with zero-point terms, HSE06 was 0.35 eV off on average (16% of their size). That missed our marks, but beat predicting no change between like cases. The others' mean misses were: HISS 0.36 eV (17%), r²SCAN 0.39 eV (18%). At the Si and Ge of a channel, its barriers counted from H₂ in the gas were on average 0.33 eV too low (21%), and its energies to free an H atom 0.48 eV too high (18%). Some of the measured barriers count from H₂ dissolved in the oxide, which could move that first error by 0.1 eV (6%) either way. Those are all in Si, SiGe, SiC or SiO₂, and no other material's, passivant's or step's energy was checked."}, {"for": ["H₂"], "about": "Plane-wave PAW DFT, with waves that fade out about a cutoff of 510 eV and end at 561, the one k-point (¼, ¼, ¼) and 0.01 eV of Gaussian smearing. A learned potential proposed each route, and r²SCAN and HSE06 each relaxed its ends and its elastic band, unless a member's note says otherwise. The other hybrids are single points on HSE06's path, and the other functionals on r²SCAN's. Each member has its own lowest route, so the partner atoms can differ, as well as what the series changes. A route has a start and an end. Each is this route's own local minimum, with the reactants or the products side by side, and their lowest form can lie well under it. A site alone was relaxed once from the clean stack's structure, with no search for lower forms. Against 10 measured activation energies of H₂'s reaction with dangling bonds and of the H's loss, with zero-point terms, HSE06 was 0.35 eV off on average (16% of their size). That missed our marks, but beat predicting no change between like cases. The others' mean misses were: HISS 0.36 eV (17%), r²SCAN 0.39 eV (18%). At the Si and Ge of a channel, its barriers counted from H₂ in the gas were on average 0.33 eV too low (21%), and its energies to free an H atom 0.48 eV too high (18%). Some of the measured barriers count from H₂ dissolved in the oxide, which could move that first error by 0.1 eV (6%) either way. Those are all in Si, SiGe, SiC or SiO₂, and no other material's, passivant's or step's energy was checked."}], "members": [{"member": "H that leaves", "note": "The step is H in the O vacancy → the vacancy + H on a nearby anion, in a cell of charge +1. In HSE06 and r²SCAN an atom over 5 Å away moves by over 0.4 Å between the ends, so the energies may include a change in the stack itself. In r²SCAN the program warned that an end may lie above its minimum, which would make the barrier from it too low. The two paths differ in whether Al170–O222 changes, so some of the functionals' spread may come from that.", "HSE06": 1.15, "HISS": 1.24, "r²SCAN": 1.05}, {"member": "H₂", "note": "The step is the O vacancy + H₂ → 2 H on its cations.", "HSE06": 1.09, "HISS": 1.49, "r²SCAN": 0.91, "r²SCAN+rVV10": 0.88, "RPBE": 0.47}, {"member": "a proton that strips its H", "note": "The step is H in the O vacancy + H on a nearby anion → the vacancy + H₂, in a cell of charge +2. The two paths differ in whether Al165–O222 changes, so some of the functionals' spread may come from that.", "HSE06": 0.38, "HISS": 0.48, "r²SCAN": 0.4}], "agreement": {"margin": 0.05, "all methods": {"on_each_member's_sign": {"agree": 3, "disagree": 0}, "on_each_pair's_order": {"agree": 2, "disagree": 1}}, "HISS against HSE06": {"on_each_member's_sign": {"agree": 3, "disagree": 0}, "on_each_pair's_order": {"agree": 2, "disagree": 1}, "mean_difference": 0.197, "mean_absolute_difference_as_percent_of_the_mean_size": 22.5, "mean_absolute_difference_in_changes_between_members_as_percent_of_their_mean_size": 40.3}, "r²SCAN against HSE06": {"on_each_member's_sign": {"agree": 3, "disagree": 0}, "on_each_pair's_order": {"agree": 3, "disagree": 0}, "mean_difference": -0.0867, "mean_absolute_difference_as_percent_of_the_mean_size": 11.5, "mean_absolute_difference_in_changes_between_members_as_percent_of_their_mean_size": 26.0}}}, {"quantity": "the reaction energy, in eV", "methods_and_checks": [{"for": ["H that leaves", "a proton that strips its H"], "about": "Plane-wave PAW DFT, with waves that fade out about a cutoff of 510 eV and end at 561, the one k-point (¼, ¼, ¼) and 0.01 eV of Gaussian smearing. A learned potential proposed each route, and r²SCAN and HSE06 each relaxed its ends and its elastic band, unless a member's note says otherwise. The other hybrids are single points on HSE06's path, and the other functionals on r²SCAN's. Each member has its own lowest route, so the partner atoms can differ, as well as what the series changes. A route has a start and an end. Each is this route's own local minimum, with the reactants or the products side by side, and their lowest form can lie well under it. Against 10 measured activation energies of H₂'s reaction with dangling bonds and of the H's loss, with zero-point terms, HSE06 was 0.35 eV off on average (16% of their size). That missed our marks, but beat predicting no change between like cases. The others' mean misses were: HISS 0.36 eV (17%), r²SCAN 0.39 eV (18%). At the Si and Ge of a channel, its barriers counted from H₂ in the gas were on average 0.33 eV too low (21%), and its energies to free an H atom 0.48 eV too high (18%). Some of the measured barriers count from H₂ dissolved in the oxide, which could move that first error by 0.1 eV (6%) either way. Those are all in Si, SiGe, SiC or SiO₂, and no other material's, passivant's or step's energy was checked."}, {"for": ["H₂"], "about": "Plane-wave PAW DFT, with waves that fade out about a cutoff of 510 eV and end at 561, the one k-point (¼, ¼, ¼) and 0.01 eV of Gaussian smearing. A learned potential proposed each route, and r²SCAN and HSE06 each relaxed its ends and its elastic band, unless a member's note says otherwise. The other hybrids are single points on HSE06's path, and the other functionals on r²SCAN's. Each member has its own lowest route, so the partner atoms can differ, as well as what the series changes. A route has a start and an end. Each is this route's own local minimum, with the reactants or the products side by side, and their lowest form can lie well under it. A site alone was relaxed once from the clean stack's structure, with no search for lower forms. Against 10 measured activation energies of H₂'s reaction with dangling bonds and of the H's loss, with zero-point terms, HSE06 was 0.35 eV off on average (16% of their size). That missed our marks, but beat predicting no change between like cases. The others' mean misses were: HISS 0.36 eV (17%), r²SCAN 0.39 eV (18%). At the Si and Ge of a channel, its barriers counted from H₂ in the gas were on average 0.33 eV too low (21%), and its energies to free an H atom 0.48 eV too high (18%). Some of the measured barriers count from H₂ dissolved in the oxide, which could move that first error by 0.1 eV (6%) either way. Those are all in Si, SiGe, SiC or SiO₂, and no other material's, passivant's or step's energy was checked."}], "members": [{"member": "H that leaves", "note": "The step is H in the O vacancy → the vacancy + H on a nearby anion, in a cell of charge +1. In HSE06 and r²SCAN an atom over 5 Å away moves by over 0.4 Å between the ends, so the energies may include a change in the stack itself. In r²SCAN the program warned that an end may lie above its minimum, which would make the barrier from it too low. The two paths differ in whether Al170–O222 changes, so some of the functionals' spread may come from that.", "HSE06": -0.18, "HISS": 0.01, "r²SCAN": -0.15}, {"member": "H₂", "note": "The step is the O vacancy + H₂ → 2 H on its cations.", "HSE06": 0.44, "HISS": 0.19, "r²SCAN": 0.46, "r²SCAN+rVV10": 0.48, "RPBE": 0.89}, {"member": "a proton that strips its H", "note": "The step is H in the O vacancy + H on a nearby anion → the vacancy + H₂, in a cell of charge +2. The two paths differ in whether Al165–O222 changes, so some of the functionals' spread may come from that.", "HSE06": 0.74, "HISS": 0.8}]}]}